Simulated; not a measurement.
{"formula": "Sr5V3O12F", "space_group": "P6_3/m", "property": "point defect", "of": {"defect": "F on O's site", "site": ["O", "12i", 0.0918, 0.3411, 0.5675]}, "method": {"name": "r²SCAN supercell at one k-point, searched from several starting structures in PBEsol, corrected for its size, and set against HSE06's band edges", "program": "VASP 6.6.1, with our DFT code for the band edges and the permittivity, and pydefect 0.10.1 for the correction"}, "notes": ["Each charge's spin was chosen at a k-point that splits degenerate levels, and in PBEsol unless another came close there, so a higher one may be the true one. Only the nearest neighbours are listed, so longer bonds may be left out. In such a compound of V, HSE06's gap may be too wide as well as too narrow, and the levels' depths err with it. The edges' error also passes into the formation energies of charged states, and of those with a shallow or localised carrier.", "The remaining notes are on the crystal's structure and ground state.", "In our tests on thirteen oxides of pentavalent V, the gap in r²SCAN was from 13% narrower than the measured one to 30% wider, and more often wider."], "caution": "Some of these results are doubtful; see the notes after them.", "structure": {"cell": {"a": 10.008, "c": 7.43}, "sites": [["Sr", "4f", "1/3", "2/3", 0.0011], ["Sr", "6h", 0.0097, 0.2494, 0.25], ["V", "6h", 0.3991, 0.3678, 0.25], ["O", "6h", 0.1656, 0.6825, 0.25], ["O", "6h", 0.5297, 0.1268, 0.25], ["O", "12i", 0.0918, 0.3411, 0.5675], ["F", "2a", 0, 0, 0.25]], "relaxed_in": "r²SCAN", "starting_structure": "a calculated one from the Materials Project"}, "values": {"host_band_gap_eV": 5.66, "stable_charges": [1, 0], "further_charges_may_be_stable": true, "transition_levels": [{"charges": "+1/0", "above_valence_band_eV": 3.75, "below_conduction_band_eV": 1.91}], "formation_energy_with_fermi_level_at_valence_band_top_eV": {"+1": -2.58, "0": 1.17}, "formation_energy_with_fermi_level_in_mid_gap_eV": 0.25, "growth_for_these_energies": {"favours_the_defect": "most", "chemical_potentials_from_elements_at_0_K_eV": {"F": -5.34, "O": -4.26}, "in_equilibrium_with": ["solid SrF₂ from the Materials Project", "solid SrVO₃ from the Materials Project"]}, "opposite_growth": {"chemical_potentials_from_elements_at_0_K_eV": {"F": -4.42, "O": -1.1}, "in_equilibrium_with": ["O₂ gas at 1000 K and 1 bar", "solid Sr₃V₂O₈ from the Materials Project", "solid SrO from the Materials Project"], "adds_to_formation_energy_eV": 2.25}, "unpaired_electrons": {"+1": 0, "0": 1}, "capture_of_a_carrier": {"charge_before": 0, "captures": "hole", "zero_phonon_line_eV": 3.75, "relaxation_energy_eV": 1.31, "mean_phonon_energy_meV": 70, "huang_rhys_factor": 18.8, "classical_barrier_to_nonradiative_capture_eV": 1.13, "emission_peak_if_radiative_eV": 2.44, "emission_width_at_300_K_eV": 0.76}}, "ground_state": {"method": "r²SCAN", "program": "our DFT code", "energy_above_hull_meV_per_atom": 0, "magnetic_order": "none"}, "notes_on_the_results": {"notes": ["Charges from +1 to −1 were calculated, in a supercell of 84 atoms whose images lie 10.0 Å apart. There, at one mean-value k-point, away from Γ, VASP relaxed 14 defect structures with PBEsol, and then, with r²SCAN, the best at each charge that the defect held. A relaxation stops, often at its first step in the second functional, once it is predicted to gain under 4 meV more in the first or 8 meV in the second, and that gain is counted. One that runs out of steps may have up to 50 meV left. The size correction (after Kumagai and Oba) uses a static permittivity of 8.3 to 10.6 by axis. Of three sites it is on the one that is lowest at a charge of +1, by 0.03 and 0.09 eV in PBEsol. Its other charges were started only there, and on another site its levels may differ.", "Aligned by the mean electrostatic potential, HSE06's valence-band top lies 0.70 eV below r²SCAN's, and its conduction-band bottom 0.58 eV above r²SCAN's, whose gap is 4.38 eV with the supercell's settings. Unless it is said below, a deep level stays put while those edges move, so its depth changes by that edge's shift.", "At a charge of +1, it has 1 V at 1.83 Å and 1 Sr at 2.55 Å, where O had 1 V at 1.70 Å and 1 Sr at 2.52 Å. At a charge of 0, with one unpaired electron and 88% of the atoms' spin on one V, it has 1 V at 1.93 Å and 2 Sr at 2.52 Å, where O had 1 V at 1.70 Å and 2 Sr at 2.52 to 2.64 Å, and lies 0.5 Å off the site. At a charge of −1, with two unpaired electrons and 68% of the atoms' spin on one V, it has 1 V at 1.95 Å and 2 Sr at 2.47 to 2.60 Å, where O had 1 V at 1.70 Å and 2 Sr at 2.52 to 2.64 Å.", "At a charge of 0 the defect can capture a hole from the valence-band top, which frees 3.75 eV. The atoms then move, by 4.1 amu^½ Å in mass-weighted distance, and give 1.31 eV to phonons, so the emission peaks at 2.44 eV. Of that relaxation, 0.32 eV is the correction for the cell's size, mostly for the ions' polarisation beyond it. The motion and its forces are only those within the cell. By the forces that set off that motion, the phonons' mean energy is 70 meV, and so the Huang–Rhys factor is 19. That makes the band 0.71 eV wide at half its height in the cold, and 0.76 eV at 300 K. The two states' parabolas cross 1.1 eV up, which is the classical barrier to capture without light. Any error in HSE06's gap passes into these energies. Stiff modes rule the phonons' mean energy, so the Huang–Rhys factor is a lower bound. The hole is taken from its band's edge, though by this method it first traps itself in this crystal, by 0.60 eV, which would lower the zero-phonon line by as much. In our tests in GaN, this method's emission peaks were 0.15 to 0.9 eV too low.", "At a charge of −1 at least one starting structure didn't settle, or rearranged the whole cell, and is left out.", "At a charge of −1, but for the move of the conduction-band bottom to HSE06's, electrons are bound hardly more deeply than in the perfect crystal, if at all, and may lie on the host. So that charge isn't counted. Whether a charge more negative than 0 is stable isn't known, since that turns on an energy that this method can't give.", "These numbers aren't settled, and are only for information. With the Fermi level at the valence-band top, the formation energy came out at 6.18 eV at a charge of −1. Counted from the valence-band top, the runs put the level (0/−1) at 5.01 eV.", "F₂ and O₂ are taken as no richer than at 1000 K and 1 bar, and all else is at 0 K. With the Fermi level less than 2.58 eV above the valence-band top its energy is below zero, so it would form until it had pushed the Fermi level back."], "on_the_method": {"known_error": "This sort of defect wasn't checked systematically, but donors' levels deeper than 0.1 eV were 0.4 eV from measured ones on average, and anion vacancies' 0.6 eV; formation energies were 0.5 eV off for Schottky and Frenkel pairs, nearly all in halides, and a like calculation of neutral oxygen vacancies was 0.8 eV off."}}, "run_times": {"this_property": ["Our DFT code, r²SCAN single point (42 atoms, 3×3×3 k-mesh): 19 s on 4 vCPUs (AMD EPYC).", "Our DFT code, HSE06 single point with band energies (42 atoms, 12 k-points, bands at 6 k-points): 4.7 min on 16 vCPUs (AMD EPYC).", "Our DFT code, r²SCAN single point with band energies (42 atoms, 36 k-points, bands at 4 k-points): 13 s on 16 vCPUs (AMD EPYC).", "Our DFT code, r²SCAN DFPT Γ-point phonons, permittivity and Born charges with their ground state (42 atoms, 3×3×3 k-mesh, further k-points of its own for the field's response): 3.0 min on 16 vCPUs (AMD EPYC).", "pydefect, finite-size charge corrections, 15 runs: 2 to 3 s each on 4 vCPUs (AMD EPYC), summing to 37 s.", "Its runs, timed or not, include those on the perfect crystal, and any on an element, but not those behind its hull of competing phases."]}}